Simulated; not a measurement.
{"formula": "Ti3VRu4", "space_group": "Pmmm", "property": "electric field gradients and quadrupole couplings", "method": {"name": "r²SCAN", "program": "dft", "known_error": "In our tests on 74 crystals, none a known magnet or with a U, 83 quadrupole couplings lay typically 10% from the measured ones, but small ones can be far off, and in four salts with nearly degenerate d orbitals Fe's Mössbauer splittings were mostly 1.6 to 3 times too large."}, "notes": ["The gradients are for atoms at rest. Vzz is the tensor's principal value of largest size. A coupling is the size of eQVzz/h, for the isotope's tabulated quadrupole moment Q (Stone, IAEA, INDC(NDS)-0833, 2021). A site's number counts its element's sites in the structure's order.", "The gradients are those of the magnetic state, whose order, uneven filling of the orbitals or slight distortion can give a site a gradient or an asymmetry that the structure's symmetry forbids. Where it makes a site's atoms differ, the largest is given. An NQR line leaves out the hyperfine field of that order, which would split it.", "The remaining notes are on the crystal's structure and ground state.", "r²SCAN can give a metal moments that are too large, or that the real one lacks, and can choose the wrong order."], "caution": "Some of these results are doubtful; see the notes after them.", "values": {"sites": {"Ti1": {"Vzz_1e21_V_per_m2": 0.24, "asymmetry": 0.23, "isotope": "49Ti", "quadrupole_coupling_size_MHz": 1.44, "highest_NQR_line_MHz": 0.308}, "Ti2": {"Vzz_1e21_V_per_m2": -0.02}, "V": {"Vzz_1e21_V_per_m2": 2.09, "asymmetry": 0.11, "Vzz_axis": "along a", "isotope": "51V", "quadrupole_coupling_size_MHz": 2.63, "highest_NQR_line_MHz": 0.563}, "Ru1": {"Vzz_1e21_V_per_m2": -1.1, "asymmetry": 0.79, "isotope": "101Ru", "quadrupole_coupling_size_MHz": 12.2, "highest_NQR_line_MHz": 3.36}, "Ru2": {"Vzz_1e21_V_per_m2": -2.33, "asymmetry": 0.27, "isotope": "101Ru", "quadrupole_coupling_size_MHz": 25.9, "highest_NQR_line_MHz": 7.67}, "Ru3": {"Vzz_1e21_V_per_m2": -0.68, "asymmetry": 0.09, "isotope": "101Ru", "quadrupole_coupling_size_MHz": 7.56, "highest_NQR_line_MHz": 2.27}}}, "structure": {"cell": {"a": 3.053, "b": 4.307, "c": 8.616}, "sites": [["Ti", "1a", 0, 0, 0], ["Ti", "2r", 0, 0.5, 0.2542], ["V", "1c", 0, 0, 0.5], ["Ru", "1f", 0.5, 0.5, 0], ["Ru", "1h", 0.5, 0.5, 0.5], ["Ru", "2s", 0.5, 0, 0.2524]], "relaxed_in": "r²SCAN", "starting_structure": "a calculated one from the Alexandria database"}, "ground_state": {"method": "r²SCAN", "program": "dft", "energy_above_hull_meV_per_atom": 11, "magnetic_order": "antiferromagnetic"}, "notes_on_the_results": {"notes": ["By Löwdin's projections, V's d orbitals hold 3.77 electrons, and dxy + dx²−y² − (dxz + dyz)/2 − dz² is +0.13, with z along the axis of Vzz. These counts move charge from anions to cations, so they compare only between sites with like neighbours, and to about 0.03 electron. A positive imbalance makes Vzz more positive, but uneven p orbitals, which aren't counted, often outweigh it.", "At Ti1, Ti2, Ru1, Ru2 and Ru3, a coarser mesh of k-points may change the gradient by up to a quarter, or by 0.04 × 10²¹ V/m² where it is small.", "At Ti2 the asymmetry comes out as 0.25, and 49Ti's coupling and highest NQR line as 0.146 and 0.031 MHz. Only Vzz is given as a value, and it shows only that the gradient is near zero, since in a metal so small a one may be mostly the k-mesh's noise."]}, "run_times": {"this_property": ["r²SCAN single point with electric field gradients, 2 runs (16 atoms, spin-polarised): 60 s (352 k-points) and 1.9 min (816 k-points) on 16 vCPUs (AMD EPYC).", "r²SCAN single point (16 atoms, 352 k-points, spin-polarised): 66 s on 16 vCPUs (AMD EPYC).", "Together these used 64 vCPU-minutes."]}}